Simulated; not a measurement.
{"series": "Permittivity and gap: perovskite SrTiO₃ with 5 M for Ti in 8 formula units, with its cations in a quasi-random order, stress-free", "what_changes": "M", "about": "These values are gathered from the members' own records, and the series may have further members that aren't given here. A pair of members is compared in the methods that have both. The methods disagree on it if two put it in opposite orders, each by more than any stated margin, and it's otherwise too close to tell if one is within that margin. Signs are counted likewise. A percentage is null where the mean size is within the margin. Agreement between methods doesn't show that they're right.", "quantities": [{"quantity": "1000 over the mean static permittivity", "methods_and_checks": ["DFT in VASP at 0 K, in small ordered cells, from structures that the learned potential PET-MAD proposed. Each functional has its own relaxations. A ferroelectric cell's permittivity is that of one frozen domain. So a dopant or strain that makes it more polar can lower it here, and yet raise it at room temperature, by bringing the Curie point nearer. No such permittivity has a check against measurements. Of the checks against measurements that bear on such cells, r²SCAN+rVV10 passed 2 and missed 1, as the members' records say. It missed the check of changes with doping and alloying. A doped cell is one arrangement in one shape of cell, either of which can decide the sign of a change. Undoped SrTiO₃ is slightly ferroelectric here in r²SCAN+rVV10 and PBEsol, but not in the LDA, so a change that undoes this can raise its permittivity. The real crystal isn't polar even when cold, because of its ions' quantum motion, which is left out here."], "members": [{"member": "Hf", "note": "As the cell repeats, its remaining Ti atoms form endless sheets of sites under 4 Å apart. By formal charges, its ions' shifts give a polarisation in µC/cm² of 7.6 in r²SCAN+rVV10, 8 in PBEsol and 6.8 in the LDA. Its own record lists a doubt.", "r²SCAN+rVV10": 22.3, "PBEsol": 20.6, "LDA": 21.4}, {"member": "Sn", "note": "As the cell repeats, its remaining Ti atoms form endless sheets of sites under 4 Å apart. By formal charges, its ions' shifts give a polarisation in µC/cm² of 5.3 in r²SCAN+rVV10, 5.9 in PBEsol and 4.2 in the LDA. Its own record lists a doubt.", "r²SCAN+rVV10": 30.6, "PBEsol": 32.8, "LDA": 27.6}, {"member": "Zr", "note": "As the cell repeats, its remaining Ti atoms form endless sheets of sites under 4 Å apart. By formal charges, its ions' shifts give a polarisation in µC/cm² of 8.6 in r²SCAN+rVV10, 8.8 in PBEsol and 7.5 in the LDA. Its own record lists a doubt.", "r²SCAN+rVV10": 18.0, "PBEsol": 16.7, "LDA": 18.8}], "agreement": {"margin": 0.4, "all methods": {"on_each_member's_sign": {"agree": 3, "disagree": 0}, "on_each_pair's_order": {"agree": 3, "disagree": 0}}, "PBEsol against r²SCAN+rVV10": {"on_each_member's_sign": {"agree": 3, "disagree": 0}, "on_each_pair's_order": {"agree": 3, "disagree": 0}, "mean_difference": -0.267, "mean_absolute_difference_as_percent_of_the_mean_size": 7.3, "mean_absolute_difference_in_changes_between_members_as_percent_of_their_mean_size": 31.0}, "LDA against r²SCAN+rVV10": {"on_each_member's_sign": {"agree": 3, "disagree": 0}, "on_each_pair's_order": {"agree": 3, "disagree": 0}, "mean_difference": -1.03, "mean_absolute_difference_as_percent_of_the_mean_size": 6.6, "mean_absolute_difference_in_changes_between_members_as_percent_of_their_mean_size": 30.2}}}, {"quantity": "the permittivity between fields of ±1 MV/cm along the most polarisable axis", "methods_and_checks": ["DFT in VASP at 0 K, in small ordered cells, from structures that the learned potential PET-MAD proposed. Each functional has its own relaxations. For such cells it has no check against measurements. A doped cell is one arrangement in one shape of cell, either of which can decide the sign of a change."], "members": [{"member": "Hf", "note": "As the cell repeats, its remaining Ti atoms form endless sheets of sites under 4 Å apart. Its own record lists a doubt.", "r²SCAN+rVV10": 49.4, "PBEsol": 55.3, "LDA": 50.3}, {"member": "Sn", "note": "As the cell repeats, its remaining Ti atoms form endless sheets of sites under 4 Å apart. The field switches it in r²SCAN+rVV10 and the LDA. Its own record lists a doubt.", "r²SCAN+rVV10": 94.1, "PBEsol": 33.4, "LDA": 86.2}, {"member": "Zr", "note": "As the cell repeats, its remaining Ti atoms form endless sheets of sites under 4 Å apart. Its own record lists a doubt.", "r²SCAN+rVV10": 64.4, "PBEsol": 69.8, "LDA": 59.0}], "agreement": {"margin": 1.8, "all methods": {"on_each_member's_sign": {"agree": 3, "disagree": 0}, "on_each_pair's_order": {"agree": 1, "disagree": 2}}, "PBEsol against r²SCAN+rVV10": {"on_each_member's_sign": {"agree": 3, "disagree": 0}, "on_each_pair's_order": {"agree": 1, "disagree": 2}, "mean_difference": -16.5, "mean_absolute_difference_as_percent_of_the_mean_size": 34.6, "mean_absolute_difference_in_changes_between_members_as_percent_of_their_mean_size": 149.0}, "LDA against r²SCAN+rVV10": {"on_each_member's_sign": {"agree": 3, "disagree": 0}, "on_each_pair's_order": {"agree": 3, "disagree": 0}, "mean_difference": -4.13, "mean_absolute_difference_as_percent_of_the_mean_size": 6.8, "mean_absolute_difference_in_changes_between_members_as_percent_of_their_mean_size": 19.7}}}, {"quantity": "the gap, in eV", "methods_and_checks": ["DFT in VASP at 0 K, in small ordered cells, from structures that the learned potential PET-MAD proposed. Each functional has its own relaxations, but for the hybrids and any G₀W₀, which are on the r²SCAN+rVV10 structures. Of the checks against measurements that bear on such cells, HSE06 passed 1 and missed none, as the members' records say. A doped cell is one arrangement in one shape of cell, either of which can decide the sign of a change."], "members": [{"member": "Hf", "note": "As the cell repeats, its remaining Ti atoms form endless sheets of sites under 4 Å apart. Its own record lists a doubt.", "r²SCAN+rVV10": 3.08, "PBEsol": 2.75, "LDA": 2.64, "HSE06": 4.23, "dielectric-dependent hybrid": 4.55}, {"member": "Sn", "note": "As the cell repeats, its remaining Ti atoms form endless sheets of sites under 4 Å apart. Its own record lists a doubt.", "r²SCAN+rVV10": 3.18, "PBEsol": 2.86, "LDA": 2.79, "HSE06": 4.38, "dielectric-dependent hybrid": 4.73}, {"member": "Zr", "note": "As the cell repeats, its remaining Ti atoms form endless sheets of sites under 4 Å apart. Its own record lists a doubt.", "r²SCAN+rVV10": 3.12, "PBEsol": 2.77, "LDA": 2.69, "HSE06": 4.27, "dielectric-dependent hybrid": 4.53}], "agreement": {"margin": 0.02, "all methods": {"on_each_member's_sign": {"agree": 3, "disagree": 0}, "on_each_pair's_order": {"agree": 2, "disagree": 0, "too_close_to_tell": 1}}, "PBEsol against r²SCAN+rVV10": {"on_each_member's_sign": {"agree": 3, "disagree": 0}, "on_each_pair's_order": {"agree": 2, "disagree": 0, "too_close_to_tell": 1}, "mean_difference": -0.333, "mean_absolute_difference_as_percent_of_the_mean_size": 10.7, "mean_absolute_difference_in_changes_between_members_as_percent_of_their_mean_size": 30.0}, "LDA against r²SCAN+rVV10": {"on_each_member's_sign": {"agree": 3, "disagree": 0}, "on_each_pair's_order": {"agree": 3, "disagree": 0}, "mean_difference": -0.42, "mean_absolute_difference_as_percent_of_the_mean_size": 13.4, "mean_absolute_difference_in_changes_between_members_as_percent_of_their_mean_size": 50.0}, "HSE06 against r²SCAN+rVV10": {"on_each_member's_sign": {"agree": 3, "disagree": 0}, "on_each_pair's_order": {"agree": 3, "disagree": 0}, "mean_difference": 1.17, "mean_absolute_difference_as_percent_of_the_mean_size": 37.3, "mean_absolute_difference_in_changes_between_members_as_percent_of_their_mean_size": 50.0}, "dielectric-dependent hybrid against r²SCAN+rVV10": {"on_each_member's_sign": {"agree": 3, "disagree": 0}, "on_each_pair's_order": {"agree": 2, "disagree": 0, "too_close_to_tell": 1}, "mean_difference": 1.48, "mean_absolute_difference_as_percent_of_the_mean_size": 47.2, "mean_absolute_difference_in_changes_between_members_as_percent_of_their_mean_size": 140.0}}}]}